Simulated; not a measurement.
{"formula": "GaAl3As4", "space_group": "P-43m", "property": "self-trapping of a carrier as a small polaron", "of": {"carrier": "hole"}, "method": {"name": "r²SCAN supercell at one k-point, searched from several distortions in PBEsol, with the carrier's self-interaction avoided by taking its energy from an orbital of the distorted, neutral cell and its forces from a run with a twentieth of it", "program": "VASP 6.6.1, with our DFT code for the permittivities", "known_error": "In 34 cases in oxides and halides, of which only three were free holes, it agreed with measurement on whether a carrier traps itself."}, "notes": ["A starting distortion around a single atom was calculated for As, and for no other element.", "The remaining notes are on the crystal's structure and ground state.", "The gap in r²SCAN is typically 20 to 30% too narrow, by our tests."], "values": {"trapping_energy_eV": 0.0}, "structure": {"cell": {"a": 5.677}, "sites": [["Ga", "1a", 0, 0, 0], ["Al", "3c", 0, 0.5, 0.5], ["As", "4e", 0.2504, 0.2504, 0.2504]], "relaxed_in": "r²SCAN", "starting_structure": "an ordered model of a disordered alloy, made by putting other elements into a structure from the Materials Project or the Crystallography Open Database and relaxing it with the learned potential PET-OMat"}, "ground_state": {"method": "r²SCAN", "program": "our DFT code", "energy_above_hull_meV_per_atom": 3, "magnetic_order": "none"}, "notes_on_the_results": {"notes": ["The supercell has 48 atoms, and its images lie 9.8 Å apart. In that cell, at one mean-value k-point, away from Γ, VASP relaxed one starting distortion with PBEsol, in which it never bound the hole, and then that one with r²SCAN. In r²SCAN, at that k-point, the undistorted cell's highest filled orbital is 80% on As, 11% on Al and 9% on Ga, counting only what lies within spheres about the atoms.", "No self-trapped hole was found. From the likeliest starting structure it spread too far to count as localised in both functionals, even when the forces that it exerts on the atoms were artificially increased. So the trapping energy is given as 0. A large polaron, wider than the cell, isn't ruled out."]}, "run_times": {"this_property": ["Our DFT code, r²SCAN single point (8 atoms, 54 k-points): 6 s on 4 vCPUs (AMD EPYC).", "Our DFT code, r²SCAN DFPT Γ-point phonons, permittivity and Born charges with their ground state (8 atoms, 5×5×5 k-mesh, 5×5×5 k-mesh for the density and further k-points of its own for the field's response): 24 s on 16 vCPUs (AMD EPYC)."]}}